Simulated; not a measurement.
{"formula": "Cs2KSb2", "space_group": "C2/c", "property": "relaxed structure and formation energy", "method": {"name": "r²SCAN+rVV10", "program": "dft", "known_error": "On compounds with a large volume per atom in our tests, it missed measured formation enthalpies by 0.06 eV per atom and volumes by 1.7% on average. Its competing phases and elements may have used any of our builds. Put on one zero, their energies agreed within 0.13 meV per atom in nine of ten, but about one magnetic run in fifty ended in another state."}, "notes": ["A learned potential took the relaxation's first steps, and DFT finished it. No distortion of lower symmetry was looked for, except any that an order of spins or orbitals brings, so the crystal may be unstable against one.", "The values with spin–orbit coupling rest on a further run, with no atom moved and the spins started along c. All the others leave it out.", "The hull is built from a list of measured and predicted phases of these elements, in the same method. Most of those were relaxed by a learned potential and then loosely by DFT, which in a few left the potential's cell as it was.", "The formation energy is relative to bcc Cs, bcc K and rhombohedral Sb.", "Our list of phases has no other structure of this formula, so none was compared."], "caution": "Some of these results are doubtful; see the notes after them.", "structure": {"cell": {"a": 12.815, "b": 7.279, "c": 10.511, "beta": 103.22}, "sites": [["Cs", "8f", 0.1528, 0.1683, 0.1445], ["K", "4e", 0, 0.6196, 0.25], ["Sb", "8f", 0.1516, 0.3282, 0.5022]], "relaxed_in": "r²SCAN+rVV10", "before_relaxation": {"source": "a calculated one from the Alexandria database", "space_group": "C2/c", "cell": {"a": 13.016, "b": 7.578, "c": 10.531, "beta": 102.35}, "sites": [["Cs", "8f", 0.1502, 0.1525, 0.1455], ["K", "4e", 0, 0.5975, 0.25], ["Sb", "8f", 0.1548, 0.3346, 0.5061]]}}, "values": {"formation_energy_eV_per_atom": -0.54, "energy_above_hull_meV_per_atom": 72, "cohesive_energy_eV_per_atom": 2.15, "band_gap_eV": 0.0, "states_at_fermi_level_per_eV_per_atom": 0.28, "unenhanced_sommerfeld_coefficient_mJ_per_K2_per_mol_of_atoms": 0.67, "density_g_per_cm3": 3.82, "volume_Å3_per_atom": 47.73, "magnetic_order": "ferromagnetic", "kind_of_order_is_decided_in_this_method": false, "net_moment_μB_per_formula_unit": 1.0, "formation_energy_with_spin_orbit_eV_per_atom": -0.548, "band_gap_with_spin_orbit_eV": 0.0, "states_at_fermi_level_with_spin_orbit_per_eV_per_atom": 0.34, "dimensions_of_bonding": 3, "is_polar": false, "nearest_neighbours_Å": {"Sb–Sb": 2.78, "K–Sb": 3.6, "Cs–Sb": 3.91}, "neighbours": {"Cs": "6 Sb at 3.91 to 4.07 Å, 4 K at 4.10 to 4.69 Å and 5 Cs at 4.51 to 5.01 Å", "K": "4 Sb (2 at 3.60 and 2 at 3.61 Å) and 8 Cs at 4.10 to 4.69 Å", "Sb": "1 Sb at 2.78 Å, 2 K at 3.60 and 3.61 Å and 6 Cs at 3.91 to 4.07 Å"}, "lowest_mixture_of_other_formulas": [{"formula": "CsSb", "space_group": "P2_1/c", "share_of_atoms": 0.6, "formation_energy_eV_per_atom": -0.623, "structure_is_from": "the Materials Project"}, {"formula": "CsK2Sb", "space_group": "Fm-3m", "share_of_atoms": 0.4, "formation_energy_eV_per_atom": -0.595, "structure_is_from": "the Materials Project"}], "energy_above_that_mixture_meV_per_atom": 72}, "notes_on_the_results": {"notes": ["The states at the Fermi level are averaged over about 0.1 eV. Its bands overlap so little that this average may be what gives it most of them, so they and the Sommerfeld coefficient are only rough.", "The magnetic order is undecided, since a rougher run with opposed spins, which are slight within the atomic spheres, ended near or below parallel spins and wasn't followed up. DFT often gives a metal weak moments that the real one lacks, so this one's may not be real.", "It has no gap, as the valence and conduction bands overlap, by at least 0.03 eV.", "With spin–orbit coupling it has no gap, as the valence and conduction bands, of both spins together, overlap by at least 0.03 eV. Without it there is none, as they overlap by at least 0.03 eV. The two overlaps come from different k-points, so a change in them needn't all be the coupling's."]}, "run_times": {"relaxation_and_ground_state": ["The learned potential PET-MAD, first guess at the structure, which DFT may not use (10 atoms): 10 s on 4 vCPUs (AMD EPYC).", "r²SCAN+rVV10 single point (10 atoms, 18 k-points, spin-polarised): 37 s on 4 vCPUs (Intel Xeon).", "r²SCAN+rVV10 single point, 12 runs (light settings): from 7 s (10 atoms, 108 k-points, spin-polarised) to 2.1 min (40 atoms, 48 k-points, spin-polarised) on 16 vCPUs, summing to 7.4 min.", "r²SCAN+rVV10 relaxation, 6 runs (spin-polarised): from 34 s (10 atoms, 200 k-points, 2 steps) to 5.1 min (40 atoms, 64 k-points, 2 steps) on 16 vCPUs (Intel Xeon), summing to 14 min.", "r²SCAN+rVV10 single point with band energies, 4 runs (10 atoms, 256 k-points, spin-polarised): from 42 s (bands at 17 k-points) to 72 s (bands at 158 k-points) on 16 vCPUs (Intel Xeon), summing to 3.7 min.", "r²SCAN+rVV10 single point with density of states (10 atoms, 48 k-points, 384-point k-mesh for the density of states, spin-polarised): 31 s on 16 vCPUs (Intel Xeon).", "r²SCAN+rVV10+SOC single point with density of states (10 atoms, 48 k-points, 384-point k-mesh for the density of states): 2.3 min on 16 vCPUs (Intel Xeon).", "r²SCAN+rVV10+SOC single point with band energies (10 atoms, 48 k-points, bands at 16 k-points): 44 s on 16 vCPUs (Intel Xeon).", "Together these used 7.8 vCPU-hours."]}}